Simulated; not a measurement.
{"formula": "Ti5MnIr6", "space_group": "P2/m", "property": "electric field gradients and quadrupole couplings", "method": {"name": "r²SCAN", "program": "dft", "known_error": "These runs use the DFT code's usual PAW data, as the ground state did."}, "notes": ["The gradients are for atoms at rest. Vzz is the tensor's principal value of largest size. A coupling is the size of eQVzz/h, for the isotope's tabulated quadrupole moment Q (Stone, IAEA, INDC(NDS)-0833, 2021). A site's number counts its element's sites in the structure's order.", "Spin–orbit coupling is left out, which can move the gradients at and beside Ir. In our tests it moved some heavy elements' by next to nothing, and Bi's in Bi₂Se₃ by over half.", "The gradients are those of the magnetic state, whose order, uneven filling of the orbitals or slight distortion can give a site a gradient or an asymmetry that the structure's symmetry forbids. Where it makes a site's atoms differ, the largest is given. An NQR line leaves out the hyperfine field of that order, which would split it.", "The remaining notes are on the crystal's structure and ground state.", "r²SCAN can give a metal moments that are too large, or that the real one lacks, and can choose the wrong order."], "caution": "Some of these results are doubtful; see the notes after them.", "values": {"sites": {"Ti1": {"Vzz_1e21_V_per_m2": -2.15, "asymmetry": 0.17, "isotope": "49Ti", "quadrupole_coupling_size_MHz": 12.8, "highest_NQR_line_MHz": 2.74}, "Ti2": {"Vzz_1e21_V_per_m2": 0.63, "asymmetry": 0.21, "isotope": "49Ti", "quadrupole_coupling_size_MHz": 3.78, "highest_NQR_line_MHz": 0.805}, "Ti3": {"Vzz_1e21_V_per_m2": 0.57, "asymmetry": 0.25, "isotope": "49Ti", "quadrupole_coupling_size_MHz": 3.39, "highest_NQR_line_MHz": 0.722}, "Mn": {"Vzz_1e21_V_per_m2": -0.9, "asymmetry": 0.07, "isotope": "55Mn", "quadrupole_coupling_size_MHz": 7.21, "highest_NQR_line_MHz": 2.16}, "Ir1": {"Vzz_1e21_V_per_m2": 12.5, "asymmetry": 0.06, "Vzz_axis": "at 39° to its shortest bond (to Ti)", "isotope": "191Ir", "quadrupole_coupling_size_MHz": 247, "highest_NQR_line_MHz": 124}, "Ir2": {"Vzz_1e21_V_per_m2": 4.17, "asymmetry": 0.42, "Vzz_axis": "at 58° to its shortest bond (to Ti)", "isotope": "191Ir", "quadrupole_coupling_size_MHz": 82.3, "highest_NQR_line_MHz": 42.3}}}, "structure": {"cell": {"a": 4.51, "b": 5.862, "c": 6.799, "beta": 100.19}, "sites": [["Ti", "1a", 0, 0, 0], ["Ti", "2m", 0.3121, 0, 0.6702], ["Ti", "2n", 0.3096, 0.5, 0.6783], ["Mn", "1b", 0, 0.5, 0], ["Ir", "2j", 0.5, 0.2485, 0], ["Ir", "4o", 0.1956, 0.2511, 0.3456]], "relaxed_in": "r²SCAN", "starting_structure": "a calculated one from the Alexandria database"}, "ground_state": {"method": "r²SCAN", "program": "dft", "energy_above_hull_meV_per_atom": 7, "magnetic_order": "antiferromagnetic"}, "notes_on_the_results": {"notes": ["By Löwdin's projections in the DFT code, Ir1's d orbitals hold 8.05 electrons, and dxy + dx²−y² − (dxz + dyz)/2 − dz² is −0.07, with z along the axis of Vzz; Ir2's d orbitals hold 8.00 electrons, and dxy + dx²−y² − (dxz + dyz)/2 − dz² is −0.07, with z along the axis of Vzz. These counts move charge from anions to cations, so they compare only between sites with like neighbours, and to about 0.03 electron. A positive imbalance makes Vzz more positive, but uneven p orbitals, which aren't counted, often outweigh it.", "The gradient at Ir1 and Ir2 is less sure than the known error says.", "At Ti1, Ti2, Ti3 and Mn, a coarser mesh of k-points may change the gradient by up to a quarter, or by 0.04 × 10²¹ V/m² where it is small."]}, "run_times": {"this_property": ["r²SCAN single point with electric field gradients (24 atoms, 560 k-points, spin-polarised): 7.1 min on 16 vCPUs (Intel Xeon).", "r²SCAN single point with electric field gradients on a coarser k-mesh as a check (24 atoms, 270 k-points, spin-polarised): 4.0 min on 16 vCPUs (Intel Xeon).", "r²SCAN single point (24 atoms, 270 k-points, spin-polarised): 80 s on 16 vCPUs (AMD EPYC).", "Together these used 3.3 vCPU-hours."]}}